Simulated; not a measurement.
{"formula": "C6H18N8O6S2", "space_group": "P-1", "property": "Bader charges", "method": {"name": "r²SCAN+rVV10, with Bader's analysis of the density", "program": "our DFT code", "known_error": "In our tests on over 100 crystals, our DFT code's and VASP's mean charges of an element differed by 0.01 e in the median, and by about 0.3 e at most, in perchlorates, where our DFT code's match a calculation with all the electrons."}, "notes": ["Sites are numbered by element in the order of the structure's list, and are given only where an element's atoms differ by 0.05 e or more.", "A Bader charge is not an oxidation state: in a salt it's usually smaller, and in an alloy it also counts how the atoms share the space.", "Our own script averages the atoms' charges, and gives any maximum of the density on a bond between two like atoms of a non-metal or metalloid to those atoms.", "The remaining notes are on the crystal's structure and ground state.", "In a crystal of molecules, the gap in r²SCAN+rVV10 was typically 35 to 45% narrower than by G₀W₀ in our tests."], "structure": {"cell": {"a": 6.879, "b": 7.111, "c": 7.816, "alpha": 112.18, "beta": 90.66, "gamma": 91.78}, "sites": [["C", "2i", 0.0625, 0.4475, 0.0519], ["C", "2i", 0.2081, 0.0979, 0.4413], ["C", "2i", 0.2826, 0.9162, 0.6508], ["H", "2i", 0.1036, 0.3794, 0.5843], ["H", "2i", 0.1155, 0.3095, 0.3436], ["H", "2i", 0.1981, 0.2016, 0.7251], ["H", "2i", 0.2391, 0.0741, 0.9234], ["H", "2i", 0.3243, 0.8258, 0.8614], ["H", "2i", 0.3473, 0.7286, 0.3917], ["H", "2i", 0.3868, 0.6383, 0.5733], ["H", "2i", 0.363, 0.5074, 0.8597], ["H", "2i", 0.426, 0.3991, 0.123], ["O", "2i", 0.0036, 0.4455, 0.2008], ["O", "2i", 0.2178, 0.3695, 0.9739], ["O", "2i", 0.4525, 0.5759, 0.8037], ["N", "2i", 0.1458, 0.2791, 0.4587], ["N", "2i", 0.2287, 0.0774, 0.6091], ["N", "2i", 0.271, 0.9383, 0.8256], ["N", "2i", 0.3413, 0.7449, 0.5266], ["S", "2i", 0.2544, 0.9176, 0.2351]], "relaxed_in": "r²SCAN+rVV10", "starting_structure": "a measured one from the Crystallography Open Database"}, "values": {"mean_charges_e": {"C": 1.46, "H": 0.53, "O": -1.28, "N": -1.32, "S": -0.02}, "charges_of_unlike_sites_e": {"C1": 1.74, "C2": 0.8, "C3": 1.83, "H1": 0.5, "H2": 0.52, "H3": 0.51, "H4": 0.5, "H5": 0.51, "H6": 0.5, "H7": 0.5, "H8": 0.62, "H9": 0.62}, "mean_basin_volumes_Å3": {"C": 5.2, "H": 2.4, "O": 16.8, "N": 14.8, "S": 29.9}}, "ground_state": {"method": "r²SCAN+rVV10", "program": "our DFT code", "energy_above_hull_meV_per_atom": 60, "magnetic_order": "none"}, "run_times": {"this_property": ["Our DFT code, r²SCAN+rVV10 single point with Bader charges (40 atoms, 120 k-points): 17 s on 16 vCPUs (AMD EPYC)."]}}